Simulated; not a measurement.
{"step": "Si2H6* → 2 SiH3*", "covered_by": "CO*, 12 in the cell, or 9.6 a nm²", "face": "tetragonal WSi₂(112)", "about": "Part of a network of reactions for the thermal atomic layer deposition of WSi2 on itself. The slab was cut from the crystal at rev-vdW-DF2's lattice (a = 3.226, c = 7.858 Å), and is 8.4 Å thick, with its lowest 57% of atoms held and Si outermost. In rev-vdW-DF2 it had the lowest surface energy of 19 endings of 9 low-index faces that aren't polar, each in its smallest cell, at chemical potentials midway between those of the film's equilibria with its two neighbouring solids. In rev-vdW-DF2's tests of this slab with Cl, CO and an adatom, a finer k-mesh than the energies' moved an energy of adsorption by up to 0.005 eV (0.3%), a wider cell (where the site was the same) by 0.04 eV (2.4%), and more held layers by 0.09 eV (5.5%), where the percentages are of those energies' mean size. Its outer atoms shift off their symmetric places, in patterns that lie within 0.02 eV a cell of one another. The film is taken to be this form of the crystal, though it may grow in another, or be amorphous.", "method": "Plane-wave PAW DFT in our DFT code. rev-vdW-DF2 made the structures and vibrations, from starts that learned potentials proposed, and r²SCAN+rVV10, optB88-vdW and RPBE are single points on those structures. optB88-vdW is close kin to rev-vdW-DF2, so their agreement shows little. RPBE has no dispersion, so it binds large fragments too weakly, to the slab and to each other. A star marks what is adsorbed. Energies are electronic, with no zero-point energy unless they say so. PET-MAD ran with D3 dispersion. The slab is W24Si60, with its lowest 48 atoms held, in a cell of 1.24 nm² by 27.5 Å, with a dipole correction. Its k-mesh is 2×2 shifted for structures and 3×3 for energies, which are extrapolated from a Gaussian smearing of 0.2 eV. Each energy had a search for lower electronic states. rev-vdW-DF2's also tested for a magnet, and the other methods have spin only where it found one. In a bond or a structure the slab's atoms are marked (s) and the layer's (l), and z is from the slab's highest atom under the layer alone. Atoms count as bonded within 1.22 times the sum of their covalent radii plus 0.1 Å, and hollows of different stacking aren't told apart. Wavenumbers are with the slab held still, so by the reduced mass the stretch of a bond to one of its atoms is too low, by up to about half where that atom is much the lighter. The layer is held still too, so the stretch of a heavy atom's bond to one of its light atoms can be several times too low. The layer's copies are spectators, and whatever the equation names is added to them. Every structure has that same count, which stay whole on the slab but are arranged anew, and its energy is taken against the layer alone, as its own search arranged it, which needn't be the lowest way. What is added can squeeze the spectators into the rest of a small cell, which can cost more than on a wide face at this coverage. Only a metal atom that is added, bare or in a complex, may bond to spectators, and not if one of its ligands is their like. Any other bond to one counts as another species, and so as another step. Whether such a layer would form, or last at a process's temperature, isn't tested here. Each reactant and product is at its lowest found, in a cell of its own with the whole layer. But Si2H6* was sought by landing the free molecule, so a lower form may lie behind a barrier. A path may pass through such a form, and the values still count from the given one.", "the_layer_alone_in_rev-vdW-DF2": {"copies_by_their_bonds": {"C to 2 Si": 5, "C to 1 W": 3, "C to 1 Si and 1 W": 3, "C to 1 Si": 1}, "it_rebuilds_the_face": "It moves atoms of the slab by up to about 1.7 Å."}, "search": "The learned potential PET-MAD began 36 scans and 80 guesses with the bonds half made, tried tops in 144 further arrangements of the spectators, and refined the lowest. DFT tried 1 of its lowest paths, and a lower one may exist. Moves between sites, of the spectators too, are taken to be faster than the step.", "known_errors": ["Against 15 barriers of small molecules on Ru, Rh, Ir and NiAl, derived from measurements (three are those of functionals that match molecular beams, one of them RPBE), the mean absolute error was 0.41 eV (46% of the mean size) in rev-vdW-DF2, 0.50 (55%) in r²SCAN+rVV10, 0.35 (39%) in optB88-vdW and 0.16 (18%) in RPBE. On average rev-vdW-DF2 put the 7 from the gas 0.56 eV (77%) too low, the 5 splittings on the surface 0.29 eV (31%) too low and the 3 recombinations 0.28 eV (22%) too high. In rev-vdW-DF2, 29 differences between them of over 0.2 eV (0.87 on average) were 58% off, and 86% had the right sign. So rev-vdW-DF2 missed our pass mark (0.2 eV and 25%, with differences under 50% off and 85% right in sign). RPBE met it. Trends between faces are barely tested. No measured case had a halogen, a precursor or a large ligand, or was on Mo or a silicide.", "That check is of clean faces. Among spectators only two values were checked, water's binding among O on Ru and CO's barrier to burning among O on Rh (with 0.44 of a layer, against the measured 0.5), and the mean absolute error was 0.18 eV (20% of the mean size) in rev-vdW-DF2, 0.33 (37%) in r²SCAN+rVV10, 0.18 (21%) in optB88-vdW and 0.27 (30%) in RPBE. These are too few for a pass.", "A lower arrangement may exist. A fragment that is no step's reactant has seldom had such a start.", "Of 161 random states and tops on covered faces, a search twice as long from another seed found one lower by over 0.1 eV for 29 (18%), by 1.12 eV at most, and only a higher one for 25. It found one for 1 of the 2 that had none.", "In 14 random cases with no spin in the narrower cells, VASP's r²SCAN+rVV10 gave the saddles' heights over their two ends within 0.008 eV of this program's on average (1.0% of their mean size), and 0.04 eV at worst."], "outcome": "The top is a saddle that was converged on DFT's forces, with a negative curvature along its mode. DFT relaxations from its two sides gave the structures before and after it. Those could stop at 0.05 eV/Å, so either may be a shelf and no true minimum. It's the highest point of a path of several stages, not all of which DFT followed. The Si–Si distance is already 3.14 Å in the minimum before this saddle, which is past what counts as a bond. DFT also followed that first stretch, and its top lies 0.25 eV lower in rev-vdW-DF2, though that is no converged saddle.", "top_above_the_reactants_eV": {"covered": {"r²SCAN+rVV10": 1.84, "optB88-vdW": 1.58, "RPBE": 2.2}, "clean": {"rev-vdW-DF2": 0.55, "r²SCAN+rVV10": 0.49, "optB88-vdW": 0.66, "RPBE": 0.73}}, "top_above_the_free_molecule_eV": {"covered": {"r²SCAN+rVV10": 1.42, "optB88-vdW": 1.05, "RPBE": 2.75, "signs": "agree"}, "clean": {"rev-vdW-DF2": 0.16, "r²SCAN+rVV10": 0.11, "optB88-vdW": 0.19, "RPBE": 0.94}}, "top_above_the_products_eV": {"clean": {"rev-vdW-DF2": 1.93, "r²SCAN+rVV10": 2.04, "optB88-vdW": 2.01, "RPBE": 2.16}}, "reaction_energy_eV": {"clean": {"rev-vdW-DF2": -1.38, "r²SCAN+rVV10": -1.55, "optB88-vdW": -1.35, "RPBE": -1.43}}, "rise_of_the_top_from_the_clean_face_eV": {"r²SCAN+rVV10": 1.31, "optB88-vdW": 0.86, "RPBE": 1.81, "signs": "agree"}, "rates": {"about": "By transition-state theory, at kT/h over the highest in free energy of the top and the two sides, with no tunnelling, diffusion or count of equivalent paths. Where two fragments meet, a constant is per site, and is to be multiplied by both coverages. The adsorbate's atoms vibrate harmonically on a rigid slab, with imaginary modes and those under 50 cm⁻¹ raised to that, which understates the entropy of what is loosely bound. They leave out the layer's own vibrations and the entropy of its arrangements.", "°C": [200, 300, 400], "forward": {"rev-vdW-DF2_zero_point_change_to_the_top_eV": 0.03, "rev-vdW-DF2_prefactor_over_the_top_at_300_°C_per_s": "7.0e+10", "log10_rate_constant_per_s": {"rev-vdW-DF2": [-9.2, -5.7, -3.3], "r²SCAN+rVV10": [-9.1, -5.7, -3.2], "optB88-vdW": [-6.3, -3.4, -1.3], "RPBE": [-13.0, -8.8, -5.9], "range": [6.7, 5.4, 4.6], "range_without_RPBE": [2.9, 2.3, 2.0]}}, "from_the_gas": {"about": "Of an ideal gas that is trapped at every collision, and then either leaves or takes this step, on 15 sites a nm². It assumes a free way to where the path begins, which may be a ready hole in the layer, so the real chance may be orders of magnitude lower.", "collisions_per_site_and_s_at_10_Pa": [10000.0, 9300.0, 8600.0], "log10_chance_per_collision_if_the_way_in_is_free": {"rev-vdW-DF2": [-21.3, -18.4, -16.4], "r²SCAN+rVV10": [-21.1, -18.3, -16.2], "optB88-vdW": [-17.2, -15.1, -13.5], "RPBE": [-35.3, -30.0, -26.2], "range": [18.1, 14.9, 12.7], "range_without_RPBE": [4.1, 3.3, 2.9]}}}, "in_rev-vdW-DF2": {"apart": {"Si2H6*": "no bond to the slab", "SiH3*": "Si to 1 Si"}, "along_the_path": {"before": {"eV_against_the_top_on_the_structures_mesh": -0.25, "parting_Si1–Si5_Å": 3.14, "bonded": "Si to 1 Si (×2)"}, "top": {"eV_against_the_top_on_the_structures_mesh": 0.0, "parting_Si1–Si5_Å": 3.23, "bonded": "Si to 1 Si (×2)"}, "after": {"eV_against_the_top_on_the_structures_mesh": -0.38, "parting_Si1–Si5_Å": 3.3, "bonded": "Si to 1 Si (×2)"}}, "at_the_top": {"bonds_to_the_slab_Å": {"Si1–Si(s)": [2.42], "Si5–Si(s)": [2.42]}, "own_bonds_Å": {"Si1–H2": 1.5, "Si1–H3": 1.49, "Si1–H4": 1.49, "Si5–H6": 1.49, "Si5–H7": 1.5, "Si5–H8": 1.49}, "bader_charge_e": 0.16, "bader_charges_e": {"Si1": 2.05, "H2": -0.65, "H3": -0.63, "H4": -0.61, "Si5": 1.89, "H6": -0.61, "H7": -0.65, "H8": -0.64}, "work_function_eV": {"the_layer_alone": 5.83, "with_it": 5.58}, "wavenumbers_cm-1": "111 130 169 173 240 255 273 403 457 481 495 576 823 842 897 918 932 953 2094 2140 2174 2181 2192 2204", "to_the_nearest_spectators_Å": ["Si1–O(l) 2.72", "H3–O(l) 2.74", "H7–C(l) 2.86"], "structure_Å": "Si1 0.00 0.00 2.88; H2 0.73 -0.88 3.85; H3 -1.41 -0.47 2.84; H4 0.11 1.41 3.34; Si5 3.00 -0.98 2.24; H6 2.99 0.06 3.30; H7 4.40 -1.06 1.69; H8 2.70 -2.30 2.87; Si(s) 1.16 -0.38 0.79; O(l) -1.42 1.39 1.02; O(l) -2.84 -2.26 1.35; C(l) 7.00 -1.82 0.78"}}, "notes": ["In RPBE the reactant lies above the free molecule at this structure, so barriers and rates from that state mean little there."], "doubts": ["Some of these results are doubtful; see the notes after them."], "notes_on_the_results": {"doubts": ["Si2H6*, with the layer, moves an atom of the slab by about 1.63 Å, so it doesn't simply lie on the face as that was cut.", "In rev-vdW-DF2 1 of 3 starts of Si2H6* didn't stay as they were. The lowest of those moved an atom of the surface by 2.7 Å, 0.37 eV below the given state, which may be short-lived.", "SiH3*, with the layer, moves an atom of the slab by about 1.64 Å, so it doesn't simply lie on the face as that was cut.", "In rev-vdW-DF2 1 of 4 starts of SiH3* didn't stay as they were. The lowest of those moved an atom of the surface by 2.3 Å, 0.64 eV below the given state, which may be short-lived.", "In rev-vdW-DF2 2 of 3 starts of SiH3* on the clean face didn't stay as they were. The lowest of those became SiH2* + H*, 0.44 eV below the given state, which may be short-lived.", "On a rigid slab the saddle has no imaginary mode, so its lowest one is left out of the rates.", "The top, with the layer, moves an atom of the slab by about 1.92 Å, so it doesn't simply lie on the face as that was cut.", "The layer itself may not last. In rev-vdW-DF2 a structure of it in which one of the slab's atoms left its site lay 1.03 eV lower, and was set aside."]}, "run_times": ["a search for a fragment's layers with the learned potential PET-MAD (140 atoms): 8,206 s on 16 vCPUs (AMD EPYC).", "anneals by molecular dynamics, and relaxations with a learned potential, and not DFT (108 atoms): 87 s on one shared H100.", "relaxations with a learned potential, and not DFT (108 atoms): 2 s on one shared H100.", "rev-vdW-DF2 relaxation of a slab in our DFT code, 5 runs (108 atoms): 245 to 382 s each on 16 vCPUs (AMD EPYC, Intel Xeon).", "rev-vdW-DF2 single point on a slab in our DFT code, with a search for lower electronic states, 6 runs (108 to 116 atoms): 23 to 626 s each on 16 vCPUs (AMD EPYC, Intel Xeon).", "a search for a fragment's poses with the learned potential PET-MAD (92 atoms): 310 s on 16 vCPUs (AMD EPYC).", "a search for a step's saddles with the learned potential PET-MAD, 2 runs (92 to 116 atoms): 1,187 to 3,439 s each on 16 vCPUs (AMD EPYC).", "a search for a fragment's poses among spectators with the learned potential PET-MAD (116 atoms): 1,053 s on 16 vCPUs (AMD EPYC).", "rev-vdW-DF2 search for a saddle and its ends in our DFT code, with the learned potential PET-MAD choosing the steps, 2 runs (116 atoms): 1,180 to 3,620 s each on 16 vCPUs (Intel Xeon).", "r²SCAN+rVV10 single point on a slab in our DFT code, with a search for lower electronic states, 3 runs (108 to 116 atoms): 223 to 241 s each on 16 vCPUs (Intel Xeon).", "optB88-vdW single point on a slab in our DFT code, with a search for lower electronic states, 3 runs (108 to 116 atoms): 69 to 90 s each on 16 vCPUs (Intel Xeon).", "RPBE single point on a slab in our DFT code, with a search for lower electronic states, 3 runs (108 to 116 atoms): 46 to 75 s each on 16 vCPUs (AMD EPYC, Intel Xeon).", "rev-vdW-DF2 force constants of an adsorbate by finite differences in our DFT code, 2 runs (116 atoms): 463 to 466 s each on 16 vCPUs (Intel Xeon)."]}